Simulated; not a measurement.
{"formula": "BiMnSe2Br", "space_group": "Pnma", "property": "relaxed structure and formation energy", "method": {"name": "r²SCAN+rVV10", "program": "dft", "known_error": "On compounds with a large volume per atom in our tests, it missed measured formation enthalpies by 0.06 eV per atom and volumes by 1.7% on average. Its competing phases and elements may have used any of our builds. Put on one zero, their energies agreed within 0.13 meV per atom in nine of ten, but about one magnetic run in fifty ended in another state."}, "notes": ["A learned potential took the relaxation's first steps, and DFT finished it. No distortion of lower symmetry was looked for, except any that an order of spins or orbitals brings, so the crystal may be unstable against one.", "The values with spin–orbit coupling rest on a further run, with no atom moved and the spins started along c. All the others leave it out. In our tests on four compounds of Pb, formation energies lay 0.12 eV per atom below measured enthalpies on average without the coupling, and 0.03 below with it.", "The hull is built from a list of measured and predicted phases of these elements, in the same method. Most of those were relaxed by a learned potential and then loosely by DFT, which in a few left the potential's cell as it was.", "In our tests the cohesive energies of 22 transition metals missed by 0.4 eV per atom on average, and a compound carries its elements' errors in proportion.", "Without spin–orbit coupling, which lowers free atoms of Tl, Pb, Bi and Po, the cohesive energy is too high.", "A label such as Se1 counts that element's sites, in the structure's order.", "Our list of phases has no other structure of this formula, so none was compared.", "Its gap is called direct or indirect in the zone of the magnetic cell, which is twice as large as the crystal's primitive cell and folds its bands.", "Without spin–orbit coupling, the gap in r²SCAN+rVV10 of a compound of Pb, Bi or Po can be far wider than the real one, as it is in PbTe and Bi₂Te₃.", "With spin–orbit coupling a gap in r²SCAN+rVV10 is usually too narrow, so it needn't be nearer the real one than the gap without.", "r²SCAN+rVV10 can choose the wrong magnetic order, or give one to a crystal that really has none."], "caution": "Some of these results are doubtful; see the notes after them.", "structure": {"cell": {"a": 9.868, "b": 4.022, "c": 12.853}, "sites": [["Bi", "4c", 0.1968, 0.25, 0.0318], ["Mn", "4c", 0.4943, 0.25, 0.76], ["Se", "4c", 0.2487, 0.25, 0.6792], ["Se", "4c", 0.445, 0.25, 0.3814], ["Br", "4c", 0.067, 0.25, 0.3897]], "relaxed_in": "r²SCAN+rVV10", "before_relaxation": {"source": "a calculated one from the Open Quantum Materials Database", "space_group": "Pnma", "cell": {"a": 10.022, "b": 4.048, "c": 13.014}, "sites": [["Bi", "4c", 0.1941, 0.25, 0.0328], ["Mn", "4c", 0.4911, 0.25, 0.7598], ["Se", "4c", 0.2474, 0.25, 0.6789], ["Se", "4c", 0.4453, 0.25, 0.3786], ["Br", "4c", 0.0687, 0.25, 0.3883]]}}, "values": {"formation_energy_eV_per_atom": -0.783, "energy_above_hull_meV_per_atom": 0, "cohesive_energy_eV_per_atom": 3.36, "band_gap_eV": 1.68, "gap_is_direct": false, "least_direct_gap_eV": 1.88, "density_g_per_cm3": 6.53, "volume_Å3_per_atom": 25.51, "magnetic_order": "antiferromagnetic", "kind_of_order_is_decided_in_this_method": true, "net_moment_μB_per_formula_unit": 0.0, "formation_energy_with_spin_orbit_eV_per_atom": -0.732, "band_gap_with_spin_orbit_eV": 1.04, "dimensions_of_bonding": 3, "is_polar": false, "nearest_neighbours_Å": {"Mn–Se": 2.63, "Mn–Br": 2.68, "Bi–Se": 2.72}, "neighbours": {"Bi": "5 Se (1 at 2.72, 2 at 2.81 and 2 at 3.12 Å) and 2 Br at 3.58 Å [1 more Br at 3.79 Å]", "Mn": "4 Se (1 at 2.63, 1 at 2.64 and 2 at 2.78 Å) and 2 Br at 2.68 Å [MnSe₄Br₂ octahedron, angles 85 to 97°]", "Se1": "2 Mn at 2.63 and 2.64 Å and 2 Bi at 2.81 Å", "Se2": "3 Bi (1 at 2.72 and 2 at 3.12 Å) and 2 Mn at 2.78 Å", "Br": "2 Mn at 2.68 Å (97° apart) and 2 Bi at 3.58 Å"}, "lowest_mixture_of_other_formulas": [{"formula": "Bi2Se3", "space_group": "R-3m", "share_of_atoms": 0.5, "formation_energy_eV_per_atom": -0.439, "structure_is_from": "the Materials Project"}, {"formula": "MnBr2", "space_group": "P-3m1", "share_of_atoms": 0.3, "formation_energy_eV_per_atom": -1.219, "structure_is_from": "the Materials Project"}, {"formula": "MnSe", "space_group": "P6_3/mmc", "share_of_atoms": 0.2, "formation_energy_eV_per_atom": -0.93, "structure_is_from": "the Materials Project"}], "energy_above_that_mixture_meV_per_atom": -12}, "notes_on_the_results": {"notes": ["Through its 5 Se and 2 Br, Bi shares faces with 2 Bi, edges with 2 Bi and 4 Mn, and corners with 6 Mn. Through its 4 Se and 2 Br, Mn shares edges with 4 Bi and 2 Mn, and corners with 6 Bi and 2 Mn (Mn–Se–Mn 140°).", "The strongest bonds, judged by their lengths, form a three-dimensional network, which would be layers without the Bi–Se bonds of 3.12 Å or more.", "The formation energy is relative to rhombohedral Bi, antiferromagnetic δ-Mn (lower in r²SCAN+rVV10 than its usual form), trigonal Se and solid Br₂.", "The relaxed crystal is itself among the listed phases, one from our own calculations.", "Its band edges weren't searched for again with spin–orbit coupling, so its gap with that may be too wide."]}, "run_times": {"relaxation_and_ground_state": ["r²SCAN+rVV10 single point, 6 runs (20 atoms, spin-polarised): from 29 s to 39 s (both of those: 20 k-points, light settings) on 4 vCPUs (AMD EPYC), summing to 3.4 min.", "r²SCAN+rVV10 single point, 12 runs (spin-polarised): from 12 s (20 atoms, 20 k-points, light settings) to 49 s (40 atoms, 54 k-points) on 16 vCPUs (AMD EPYC), summing to 4.4 min.", "r²SCAN+rVV10 relaxation, 2 runs (spin-polarised): 47 s (20 atoms, 20 k-points, 11 steps) and 1.8 min (40 atoms, 54 k-points, 6 steps) on 16 vCPUs (AMD EPYC).", "r²SCAN+rVV10 single point with band energies, 3 runs (40 atoms, spin-polarised): from 34 s (8 k-points, bands at 12 k-points) to 2.2 min (54 k-points, bands at 49 k-points) on 16 vCPUs (AMD EPYC), summing to 4.9 min.", "r²SCAN+rVV10+SOC single point with band energies (40 atoms, 8 k-points, bands at 12 k-points): 28 min on 16 vCPUs (AMD EPYC).", "Together these used 11 vCPU-hours."]}}